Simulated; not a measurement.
{"formula": "TbMn2", "space_group": "Cmcm", "property": "orbital make-up of the electronic states", "method": {"name": "r²SCAN, with Löwdin's projections of the states", "program": "our DFT code", "known_error": "In our tests on 61 crystals, our DFT code and VASP agreed within 0.05 eV on a centre and 1 point on a share nine times in ten, but another choice of orbitals often changes a share by 10 to 60% of itself, and typically moves a centre by 0.1 eV, or by 0.3 for an early metal's d and 0.7 for a metal's p."}, "notes": ["Our DFT code projects the states on free atoms' orbitals, made orthogonal by Löwdin's method, and our own script averages over energy, so counts and shares are approximate.", "A shell's centre is the mean energy of the middle 80% of its filled states, over all its element's atoms, and its marks are the means around their 10% and 90% points. Its count includes its share of the bonds, so a formally empty shell has one too.", "Energies are from the Fermi level, and states are counted down to −12 eV, or −17 for Tb 5d. A shell may have gaps between its marks, so its centre is a mean and needn't be a level. Weight in a distant band can pull a mark far out, and the centre too.", "Densities of states are of both spins, and are converged to about 5%, except beside narrow peaks and in dips. Those at the Fermi level are averaged over about 0.1 eV, so beside a steep edge they take in its tail.", "The rest of the states lies in shells that aren't named, such as most elements' outer s, or in no orbital, as between the atoms. Most metals' empty p shells aren't projected on, so their neighbours' counts and shares take in part of that weight.", "The d shell of Tb is wide enough to take in part of the neighbours' states, so its weight in the filled states and at the Fermi level can be too high.", "The remaining notes are on the crystal's structure and ground state.", "Tb is calculated as trivalent, with its 4f electrons held in the core, so their moment and levels are left out. Its PAW file is pslibrary's, regenerated with an added f projector that was set by agreement with VASP.", "A non-collinear magnetic order, of which none was calculated, may be lower.", "r²SCAN can give a metal moments that are too large, or that the real one lacks, and can choose the wrong order.", "r²SCAN's large moments on Mn made several metals' volumes over 5% too large in our tests."], "structure": {"cell": {"a": 5.555, "b": 9.447, "c": 8.986}, "sites": [["Tb", "8f", 0, 0.33, 0.0632], ["Mn", "4a", 0, 0, 0], ["Mn", "4c", 0, 0.8185, 0.25], ["Mn", "8g", 0.2475, 0.0712, 0.25]], "relaxed_in": "r²SCAN", "starting_structure": "a calculated one from the Materials Project"}, "values": {"filled_shells": {"Tb 5d": {"electrons_per_atom": 2.5, "centre_eV": -1.62, "lower_mark_eV": -4.0, "upper_mark_eV": -0.3}, "Mn 3d": {"electrons_per_atom": 5.5, "centre_eV": -3.08, "lower_mark_eV": -3.9, "upper_mark_eV": -1.0}}, "states_at_the_fermi_level_per_eV_per_atom": 0.82, "mean_states_per_eV_per_atom_in_ranges_from_the_fermi_level": {"−1.5 to 0 eV": 0.86, "−0.3 to 0 eV": 0.92, "0 to 0.3 eV": 0.75, "0 to 1.5 eV": 1.19}, "shares_at_the_fermi_level_percent": {"Mn 3d": 41, "Tb 5d": 35, "the rest": 24}, "states_at_the_fermi_level_per_eV_per_atom_of_its_element": {"Tb 5d": 0.86, "Mn 3d": 0.5}}, "ground_state": {"method": "r²SCAN", "program": "our DFT code", "energy_above_hull_meV_per_atom": 10, "magnetic_order_without_4f_moments": "ferrimagnetic"}, "notes_on_the_results": {"notes": ["Within 1.5 eV of the Fermi level the density of states, per eV and atom and averaged over about 0.1 eV, is highest (1.74) at +1.15 eV. Within 1.5 eV of the Fermi level it is lowest (0.50) at the lower end of that range.", "The remaining notes are on the crystal's structure and ground state.", "The crystal's relaxation began in space group P6_3/mmc with 12 atoms in the primitive cell, and didn't keep that symmetry.", "The crystal lies 10 meV per atom above another structure of this formula, a measured one (COD 1539314) in space group Fd-3m.", "Its opposed Mn moments are equal, as in an antiferromagnet, and it counts as ferrimagnetic only because no symmetry relates their sites."]}, "run_times": {"this_property": ["Our DFT code, r²SCAN single point with density of states (12 atoms, 256 k-points, 1,568-point k-mesh for the density of states, spin-polarised): 87 s on 16 vCPUs (AMD EPYC)."]}}